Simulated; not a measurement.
{"conductor": "RhAl (CsCl type)", "boundary": "Σ25 (430)[001] symmetric tilt boundary", "disorientation_deg": 16.3, "series": ["The resistance of grain boundaries in RhAl (CsCl type): symmetric tilt about [001]", "The resistance of the Σ25 (430)[001] symmetric tilt boundary in cubic conductors"], "method": "Landauer transmission at zero bias between two semi-infinite perfect crystals, from plane-wave PAW DFT in our DFT code, in r²SCAN, PBEsol and LAK (the meta-GGA of Lebeda, Aschebrock and Kümmel), all on one structure. The junction's potential comes from a slab of 182 atoms, with about 15 Å or more of each crystal, k-points that span 38 Å or more, a Gaussian smearing of 0.1 eV and no search for lower electronic states. The program then solved that slab again with Fermi–Dirac occupations at 300 K, on k-points that it chose for an error of 1% in the resistance (240 inequivalent ones in r²SCAN, where the table of runs counts the first run's). Each crystal's potential comes from a bulk run of its own. The plane waves fade out smoothly around 450 eV in r²SCAN, 360 eV in PBEsol and 570 eV in LAK. The conductance per area, G, is averaged over the electrons' energies at 300 K, with the atoms at rest, and is summed over 567 inequivalent k-points in r²SCAN, which the program refined. With G₁ and G₂ the perfect crystals' ballistic conductances, the specific resistance is 1/G − (1/G₁ + 1/G₂)/2, a formula that takes the arriving electrons' directions to be randomised. 1 fΩ m² is 10⁻¹⁵ Ω m².", "structure_found_by": "The clean boundary is flat, ordered and at 0 K. 526 trials on interatomic potentials, ranked by the learned potential PET-MAD, proposed its forms, at the crystal's own composition. r²SCAN relaxed the best in a periodic bicrystal, whose boundaries are about 13 Å apart, and this is the lowest that ended soundly, or the simplest that ties with it. It was then set between two perfect crystals at r²SCAN's lattice, which were held at the offset of that bicrystal's grains, and r²SCAN relaxed the 25 Å between them again, in a slab with about 7 Å or more of each.", "tests": "On 15 ordered grain boundaries in 11 conductors, 25 Å of each crystal in the slab changed the resistance by at most 0.5%. Relaxing a region about 10 Å thicker around each of those boundaries changed its resistance by at most 2%. As a second code, SIESTA with TBtrans repeated 200 of our smaller ordered boundaries in PBEsol, on the same structures and by the same formula. Of those, 95 had a guest, and 183 were drawn at random. It gave no result on 2 more. Our DFT code's whole resistance differed from SIESTA's by a median 1.3%, and by at most 20%.", "lab_check": "We found no usable measurement of the resistance of a boundary or fault in such a compound. On elemental metals' clean boundaries this method missed its lab check, as in earlier studies, since real polycrystals resisted up to several times as much.", "results": {"r²SCAN": {"specific_resistance_fOhm_m2": 2.01, "conductance_per_fOhm_m2": 0.2279, "perfect_crystal's_ballistic_conductance_per_fOhm_m2": 0.42, "percent_of_channels_reflected": 45.7, "program's_estimate_of_the_k_sum's_error_in_the_conductance_percent": 0.5}, "PBEsol": {"specific_resistance_fOhm_m2": 1.96, "conductance_per_fOhm_m2": 0.2332, "perfect_crystal's_ballistic_conductance_per_fOhm_m2": 0.429, "percent_of_channels_reflected": 45.7, "program's_estimate_of_the_k_sum's_error_in_the_conductance_percent": 0.5}, "LAK": {"specific_resistance_fOhm_m2": 2.11, "conductance_per_fOhm_m2": 0.2186, "perfect_crystal's_ballistic_conductance_per_fOhm_m2": 0.406, "percent_of_channels_reflected": 46.1, "program's_estimate_of_the_k_sum's_error_in_the_conductance_percent": 0.5}}, "range_across_methods_as_percent_of_their_mean": 7.5, "resistivity_that_one_such_boundary_across_a_line_every_10_nm_would_add_uOhm_cm": {"r²SCAN": 20.1, "PBEsol": 19.6, "LAK": 21.1}, "copper_calculated_likewise": {"boundary": "Σ5 (210)[001] symmetric tilt boundary", "specific_resistance_fOhm_m2": {"r²SCAN": 0.142, "PBEsol": 0.14, "LAK": 0.146}, "this_boundary's_over_that": {"r²SCAN": 14, "PBEsol": 14, "LAK": 14}}, "the_boundary": {"about": "In r²SCAN, for the clean boundary in the periodic bicrystal. A bond joins unlike atoms within 3.22 Å. An atom is disturbed if its neighbours lie, as a root mean square, over a tenth of the shortest bond from their places in either grain. The grains are distorted even in their middles, so the bicrystal's two boundaries interact. ", "lattice_constants_A": [2.979, 2.979, 2.979], "energy_J_m2": 1.488, "excess_volume_A3_per_A2": 0.36, "repeat's_area_A2": 44.4, "the_boundary's_plane_is": "no mirror or glide plane", "disturbed_atoms_per_nm2": 31.6, "net_bonds_missing_per_nm2": 13.5, "shortest_distances_A": {"bicrystal": {"Al–Al": 2.51, "Al–Rh": 2.44, "Rh–Rh": 2.67}, "bulk": {"Al–Al": 2.98, "Al–Rh": 2.58, "Rh–Rh": 2.98}}}, "its_electrons": {"method": "r²SCAN", "percent_reflected_at_0.15_eV_below_the_Fermi_level_at_it_and_0.15_eV_above": [50, 46, 46]}, "structure": {"repeat_in_the_plane_A": [[2.9785, 0.0, 0.0], [0.0, 14.8927, 0.0]], "lower_crystal": {"fills_the_heights_below_A": 0.453, "vectors_A": [[2.9785, 0.0, 0.0], [0.0, 14.8927, 0.0], [0.0, 4.17, 0.5957]], "atoms_A": [["Rh", 1.489, 12.908, 6.261], ["Al", 2.979, 12.61, 8.346]]}, "atoms_between_A": [["Al", 0.0, 3.081, 0.589], ["Rh", 1.489, 5.171, 0.897], ["Al", 0.0, 7.262, 1.188], ["Rh", 1.489, 9.349, 1.5], ["Al", 0.0, 11.432, 1.793], ["Rh", 1.489, 13.512, 2.095], ["Al", 0.0, 0.702, 2.383], ["Rh", 1.489, 2.791, 2.671], ["Al", 0.0, 4.885, 2.966], ["Rh", 1.489, 6.977, 3.274], ["Al", 0.0, 9.063, 3.579], ["Rh", 1.489, 11.144, 3.885], ["Al", 0.0, 13.219, 4.197], ["Rh", 1.489, 0.407, 4.463], ["Al", 0.0, 2.499, 4.745], ["Rh", 1.489, 4.595, 5.029], ["Al", 0.0, 6.686, 5.362], ["Rh", 1.489, 8.784, 5.658], ["Al", 0.0, 10.866, 5.993], ["Rh", 1.489, 12.928, 6.283], ["Al", 0.0, 0.111, 6.563], ["Rh", 1.489, 2.208, 6.802], ["Al", 0.0, 4.316, 7.097], ["Rh", 1.489, 6.395, 7.421], ["Al", 0.0, 8.489, 7.728], ["Rh", 1.489, 10.591, 8.076], ["Al", 0.0, 12.64, 8.46], ["Rh", 1.489, 14.705, 8.624], ["Al", 0.0, 1.911, 8.882], ["Rh", 1.489, 4.029, 9.132], ["Al", 0.0, 6.15, 9.595], ["Rh", 1.489, 8.264, 9.771], ["Al", 0.0, 10.32, 10.222], ["Rh", 1.489, 12.31, 10.607], ["Al", 0.0, 14.381, 10.803], ["Rh", 1.489, 1.569, 10.894], ["Al", 0.0, 3.826, 11.143], ["Rh", 1.489, 5.929, 11.646], ["Al", 0.0, 8.088, 11.79], ["Al", 0.0, 11.806, 12.929], ["Rh", 1.489, 14.101, 12.957], ["Al", 0.0, 1.361, 12.973], ["Rh", 1.489, 3.411, 13.014], ["Rh", 1.489, 9.616, 13.545], ["Al", 0.0, 7.555, 14.248], ["Rh", 1.489, 5.588, 14.571], ["Al", 0.0, 3.537, 14.938], ["Rh", 1.489, 1.394, 15.07], ["Al", 0.0, 14.195, 15.101], ["Rh", 1.489, 12.134, 15.287], ["Al", 0.0, 10.058, 15.624], ["Rh", 1.489, 8.003, 16.243], ["Al", 0.0, 5.894, 16.537], ["Rh", 1.489, 3.768, 16.936], ["Al", 0.0, 1.659, 17.117], ["Rh", 1.489, 14.456, 17.302], ["Al", 0.0, 12.396, 17.459], ["Rh", 1.489, 10.373, 17.844], ["Al", 0.0, 8.287, 18.259], ["Rh", 1.489, 6.177, 18.619], ["Al", 0.0, 4.079, 18.941], ["Rh", 1.489, 1.953, 19.196], ["Al", 0.0, 14.758, 19.399], ["Rh", 1.489, 12.701, 19.668], ["Al", 0.0, 10.648, 19.952], ["Rh", 1.489, 8.576, 20.329], ["Al", 0.0, 6.477, 20.659], ["Rh", 1.489, 4.369, 20.982], ["Al", 0.0, 2.265, 21.25], ["Rh", 1.489, 0.175, 21.517], ["Al", 0.0, 12.997, 21.771], ["Rh", 1.489, 10.934, 22.086], ["Al", 0.0, 8.859, 22.407], ["Rh", 1.489, 6.768, 22.727], ["Al", 0.0, 4.672, 23.035], ["Rh", 1.489, 2.572, 23.318], ["Al", 0.0, 0.483, 23.601], ["Rh", 1.489, 13.299, 23.887], ["Al", 0.0, 11.226, 24.188], ["Rh", 1.489, 9.147, 24.486], ["Al", 0.0, 7.06, 24.807], ["Rh", 1.489, 4.965, 25.095]], "upper_crystal": {"fills_the_heights_above_A": 25.238, "vectors_A": [[-2.9785, 0.0, 0.0], [0.0, -14.8927, 0.0], [0.0, -4.17, 0.5957]], "atoms_A": [["Rh", 1.489, 1.985, 19.132], ["Al", 0.0, 2.283, 21.217]]}}, "run_times": ["r²SCAN relaxation between two leads, in our DFT code (129 atoms): 21 s on one H200.", "r²SCAN transmission in our DFT code (182 atoms): 664 s on one H200.", "PBEsol transmission in our DFT code (182 atoms): 334 s on one H200.", "LAK transmission in our DFT code (182 atoms): 2,255 s on one H200."]}